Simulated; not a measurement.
{"formula": "Mg3As2", "space_group": "Ia-3", "property": "band gap under pressure", "method": {"name": "r²SCAN, from cells of slightly less and more volume with the shape and atoms relaxed, at 0 K", "program": "dft", "known_error": "In our tests of r²SCAN on nine mostly stiff crystals without moments, the gap's dE/d ln V was on average 1.0 eV from the measured one and its dE/dP 7 meV per GPa, though a soft crystal's error per GPa can be many times that."}, "notes": ["The remaining notes are on the crystal's structure and ground state.", "The gap in r²SCAN is typically 20 to 30% too narrow, by our tests."], "caution": "Some of these results are doubtful; see the notes after them.", "structure": {"cell": {"a": 12.362}, "sites": [["Mg", "48e", 0.105, 0.1357, 0.6295], ["As", "8a", 0, 0, 0], ["As", "24d", 0.2722, 0, 0.25]], "relaxed_in": "r²SCAN", "starting_structure": "a calculated one from the Materials Project"}, "values": {"gap_slope_with_pressure_meV_per_GPa": -14.9, "gap_slope_with_log_volume_eV": 0.81, "least_direct_gap_slope_with_log_volume_eV": 0.81, "hydrostatic_bulk_modulus_GPa": 54.6}, "ground_state": {"method": "r²SCAN", "program": "dft", "energy_above_hull_meV_per_atom": 0, "band_gap_eV": 1.86, "magnetic_order": "none"}, "notes_on_the_results": {"notes": ["With 2% less and more volume (steps of 0.02 in ln V), and the shape and atoms relaxed, the pressure changes by +1.13 and −1.05 GPa, which is a bulk modulus of 54.6 GPa.", "The r²SCAN gap changes by −17 meV when squeezed and by +15 meV when stretched, so dE/d ln V is 0.81 eV and dE/dP is −14.9 meV per GPa.", "The gap stays direct, so the least direct gap has nearly the same slope.", "A slope of under 1 eV in the volume is within the method's error, so even its sign is unsure."]}, "run_times": {"this_property": ["r²SCAN relaxation in a fixed cell, 3 runs (40 atoms, 4×4×4 k-mesh): from 16 s (1 step) to 34 s (4 steps) on 16 vCPUs (AMD EPYC), summing to 82 s.", "r²SCAN single point with band energies, 3 runs (40 atoms, 3×3×3 k-mesh, bands at 18 k-points): 19 to 20 s each on 16 vCPUs (AMD EPYC), summing to 58 s.", "Together these used 37 vCPU-minutes."]}}